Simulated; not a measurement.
{"formula": "Mn4SnO8", "space_group": "C2/m", "property": "electronic permittivity and Born charges", "method": {"name": "HSE06 perturbation theory, with the ions held, on the structure from r²SCAN+U (U = 1.7 eV on Mn), in its magnetic order and averaged over that order's domains", "program": "dft", "known_error": "In our tests of HSE06 on 15 magnetic insulators, beside four in which it gave no value or didn't finish, the electronic permittivity was typically 6% from the measured one, and no crystal's mean error was much over 10%, except in two compounds of Eu, whose values were 20 and 51% too high."}, "notes": ["The indices and the reflectance, at normal incidence, hold well below the gap and above the vibrations, and the polarisability is by Clausius and Mossotti's relation. A single permittivity is a mean over directions, and the single index and the reflectance follow from the mean electronic permittivity. The principal indices are listed lowest first, and the birefringence is their spread.", "Tensors have x along a and y in the plane of a and b, and a Born tensor is that of the atom at its site's listed position, with a row for each direction of the field. An element's sites are numbered in the structure's order.", "The structure's stability wasn't tested in HSE06.", "The values leave out spin–orbit coupling.", "The remaining notes are on the crystal's structure and ground state.", "In our tests on oxides, the gap in r²SCAN with a U missed measured ones by 0.5 eV on average, and was about as often too wide as too narrow.", "r²SCAN+U can choose the wrong magnetic order, or give one to a crystal that really has none."], "caution": "The crystal's structure or ground state is in some doubt; see the notes after the results.", "values": {"electronic_permittivity": 4.45, "refractive_index": 2.11, "principal_refractive_indices": [1.943, 2.036, 2.327], "birefringence": 0.384, "reflectance_below_the_gap": 0.127, "electronic_polarisability_Å3_per_formula_unit": 20.3, "electronic_permittivity_tensor": [[4.06, 0, -0.16], [0, 5.42, 0], [-0.16, 0, 3.86]], "born_charges_e": [{"site": "Mn1", "mean": 3.1, "tensor": [[1.98, 0, 0.24], [0, 4.44, 0], [-0.25, 0, 2.87]]}, {"site": "Mn2", "mean": 3.27, "tensor": [[2.99, 0, -0.21], [0, 4.64, 0], [-0.43, 0, 2.19]]}, {"site": "Sn", "mean": 4.21, "tensor": [[4.81, 0, -1.25], [0, 3.65, 0], [0.65, 0, 4.16]]}, {"site": "O1", "mean": -2.08, "tensor": [[-1.3, 0, 0.2], [0, -2.64, 0], [0.18, 0, -2.31]]}, {"site": "O2", "mean": -2.07, "tensor": [[-1.74, 0, 0.82], [0, -2.52, 0], [0.86, 0, -1.94]]}, {"site": "O3", "mean": -2.16, "tensor": [[-2.17, -0.27, -0.21], [-0.26, -2.87, -0.28], [-0.35, -0.17, -1.44]]}]}, "structure": {"cell": {"a": 10.165, "b": 5.627, "c": 5.558, "beta": 91.45}, "sites": [["Mn", "4g", 0, 0.2591, 0], ["Mn", "4i", 0.283, 0, 0.443], ["Sn", "2c", 0, 0, 0.5], ["O", "4i", -0.0836, 0, 0.1664], ["O", "4i", 0.5901, 0, 0.84], ["O", "8j", 0.1425, 0.233, 0.3773]], "relaxed_in": "r²SCAN+U (U = 1.7 eV on Mn)", "starting_structure": "a calculated one from the Alexandria database"}, "ground_state": {"method": "r²SCAN+U", "program": "dft", "energy_above_hull_meV_per_atom": 92, "magnetic_order": "antiferromagnetic"}, "notes_on_the_results": {"notes": ["The remaining notes are on the crystal's structure and ground state.", "The crystal's relaxation moved far from the starting structure.", "In its magnetic order, a distortion strains the crystal by up to 0.2%, which is averaged out in the structure that is given."]}, "run_times": {"this_property": ["HSE06 single point (13 atoms, 36 k-points, spin-polarised): 2.2 min on 16 vCPUs (Intel Xeon).", "HSE06 DFPT permittivity and Born charges with their ground state (13 atoms, 36 k-points, further k-points of its own for the field's response, spin-polarised): 4.9 min on 16 vCPUs (AMD EPYC).", "Together these used 1.9 vCPU-hours."]}}